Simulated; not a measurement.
{"title": "SiH₂ leaving (*C)₂SiH₂, on 4H-SiC(0001), with one H on each top Si atom (after 1 H₂)", "sort": "desorption of a product", "process": "chemical etching, by neutral molecules or atoms in a vacuum, with no ions, light or solvent", "equation": "(*C)₂SiH₂ → the surface without it + SiH₂(g)", "notation": "A star marks an atom that is bound to the rest of the solid, a dot a dangling bond, and (g) one molecule or atom in the gas.", "surface": "4H-SiC(0001), with one H on each top Si atom. The surface had already been through (*C)₃SiH + H₂(g) → (*C)₂SiH₂ + *CH. Each earlier step gave the lowest such product that a search found, whatever its barrier.", "series": [{"series": "A surface atom desorbs with its end groups (the atom's end groups: H₂; the atom's bonds to the solid: 2; the earlier steps: 1 × H₂; what leaves with it: H₂)", "what_changes": "the surface and its site", "here": "4H-SiC(0001), with one H on each top Si atom; site 1; (*C)₂SiH₂"}], "method": {"slab": "The slab was cut from the bulk crystal, with 4 bilayers and an H-capped back. The lowest bilayer and its H are held. For this record DFT relaxed all but the 36 held atoms of the slab's 122 (Si₄₈C₄₈H₂₆), in a periodic cell of 10.65 by 10.65 Å at 120° (0.98 nm²) that is 25 Å high. The cell's sides and the held atoms' places were set beforehand, with our DFT code, another plane-wave PAW code.", "dft": "Plane-wave PAW DFT in VASP 6.6.1, with a cutoff of 500 eV, the Γ point alone, Gaussian smearing of 0.01 eV and a dipole correction. Each gas is one molecule in a box, at the same cutoff. The PAW datasets are VASP's C_GW_new, H_GW and Si, whose projectors are applied in real space on slabs. Structures were converged on r²SCAN+rVV10's own forces, to 0.03 eV/Å unless a doubt says otherwise, by our optimiser, in which a learned potential only chooses the next point. Each energy is then a single point from a fresh start, with its total moment held at a whole number. Where a closed shell on a slab had orbitals that polarise easily, or a narrow gap, a start with opposed moments was tried too, and a triplet if that won, if the gap was narrow or, in r²SCAN+rVV10, if one atom had filled and empty levels close together. A molecule with a small gap was tried at other total moments. Other methods began from r²SCAN+rVV10's moments, and on a slab kept an open shell's total. The lowest state is given, and that search can miss a lower one. The values in HSE06-D3(BJ), rev-vdW-DF2 and RPBE are such single points on r²SCAN+rVV10's structures, and not those methods' own minima or saddles. RPBE has no dispersion term, so can put a state that dispersion binds, as it does a large adsorbed molecule, far too high. Short launches in RPBE start each run, seed its spins, and print the charges of r²SCAN+rVV10's orbitals, which they then hold still. Their energies and forces, of which VASP can warn, aren't used. HSE06's exact exchange is on VASP's coarser grid (PRECFOCK = Fast), which by an estimate puts about 1% of such cases off by 0.02 to 0.05 eV, or over 10% of a small value.", "search": "Paths were searched with the potential PET-MAD (PET-MAD-S 1.6, learned from r²SCAN without spin), with D3(BJ) added. From 2 choices of reacting atoms it relaxed 240 poses with the bonds half made, tried to climb from 2 of them to saddles, and drove the bonds from 30 other starts, and found 4 paths, repeats included. The choices were of these sorts: directly; with its two neighbours drawn together. One of the lowest paths was then tried in DFT. A path, or another reaction altogether, may exist. Beside those counts, a second search from 22 new starts, with another learned potential, offered DFT no further path. The lowest product was also sought by a second search, from new starts.", "zero_point_terms": "They are harmonic, from the vibrations of 16 atoms at and around the reacting bonds, with all the others held. DFT's are from central differences of 0.03 Å, which soften the turning of an X–H, so that a free H₂'s or HF's reads up to about 200i cm⁻¹. "}, "known_errors": ["Against seven measured activation energies of eliminations from silanes, halodisilanes and germanes in the gas, r²SCAN+rVV10 with zero-point terms was off by 0.18 eV on average (8%), and missed our mark on the changes between like reactions (0.28 eV off, or about 100% of their mean size). On those molecules ωB97M-V (7%) and CCSD(T) (5%) met our marks. Taking SiF₂, SiCl₂, GeCl₂ or GeBr₂ out of a whole dimer on a perfect (100) terrace needed about twice the energy that their measured desorption temperatures imply (2.1 eV or 93% more, for an assumed prefactor of 10¹⁴ per second), which missed our mark, so a real face probably loses them by another route. These checks, and any counts of repeated searches, are from calculations in our DFT code, another code. The quickest 26 of 28 steps that were searched afresh in both codes had the same sort of outcome, though in one a search found only a part of the path. Their r²SCAN+rVV10 barriers and other energies differed by a mean 0.018 eV (under 2%), and by at most 0.05 eV but for two reaction energies (0.13 and 0.28 eV), whose searches probably found different products. The other 2 weren't compared.", "In a random 44 steps with a whole barrier, a harder search from another seed moved that by a mean 0.04 eV (3%), and lowered no highest saddle by over 0.05 eV, but in two it found only a barrier 0.3 or 0.5 eV (5 or 48%) higher. Of eight with a partial or stray path, it lowered one by 1.05 eV (75% of those barriers' mean). Of 11 with no barrier, it gave a saddle in one. ", "Energies are electronic ones, extrapolated to no smearing, with no zero-point, thermal or entropy terms and no spin–orbit coupling. They hold for this slab and coverage, and the slab's size wasn't varied for this case.", "A surface that earlier steps prepared may not be in its lowest form. ", "An earlier step can leave the site far uphill, by up to 4 eV on diamond and SiC and about 1 eV on H-ended (110) faces of Si and Ge. The next step can relieve that strain, which may then be half or more of its reaction energy."], "reacting_bonds": {"mechanism_searched": "The reacting Si atom and its H₂ are drawn away from every atom that holds them.", "where_the_product's_search_began": "directly", "bonds_to_break": ["Si85–C82", "Si85–C83"]}, "outcome": "No path for this step was found, so the barrier is unknown. The search ended thus: “What was to leave only moved into another bond.” The product is the lowest that a separate search with the potential found, relaxed by DFT.", "values": [{"quantity": "barrier", "definition": "No path was found.", "eV": null}, {"quantity": "reaction energy", "definition": "The energy of the products apart less that of the surface before the step. It's negative where the step releases energy. The surface after is the lowest of 2 relaxed forms.", "eV": {"r²SCAN+rVV10": 5.23, "HSE06-D3(BJ)": 5.71, "rev-vdW-DF2": 5.04, "RPBE": 4.15}, "agreement": "The slab's 3 methods with dispersion agree on the sign, and span 0.67 eV, or 13% of r²SCAN+rVV10's value. RPBE, without dispersion, has the same sign as r²SCAN+rVV10.", "zero_point_term_to_add_eV": {"r²SCAN+rVV10": -0.25}}], "states": {"about": "All of these are r²SCAN+rVV10's, unless a key names another method. An atom's number is its place in the cell, and a bonded neighbour is any atom within about 1.3 times the sum of the covalent radii, which at a saddle can be a mere contact. Energies count from the surface before the step, with any arriving gas far away. Stiff vibrations are the harmonic ones above 1300 cm⁻¹, of the atoms around the reacting bonds alone. An atom's moment is that within its Voronoi cell. A slab's gap and edges are those of the whole thin slab at its k-points, surface states and underside included, so they aren't the material's own. Where a molecule has no bound empty level, its LUMO is a state of its box. The dipole is the whole cell's, and is positive where its positive end is on top. Bader's charges are from VASP's smooth valence density, in basins that critic2 found, and in tests lay up to 0.23 e from those of our DFT code (about 6% of Si's, and 10% of H's). ", "in_order": [{"state": "the surface before the step", "is": "a minimum", "energy_eV": 0.0, "lengths_Å": {"Si85–C82": 1.89, "Si85–C83": 1.89}, "stiff_vibrations_per_cm": [2171, 2171, 2181, 2188, 2197, 2218, 3147], "bonded_neighbours_Å": {"C82": "Si96 1.87, Si85 1.89, Si94 1.89, Si70 1.93", "C83": "Si86 1.87, Si95 1.89, Si85 1.89, Si71 1.93", "Si85": "H121 1.48, H109 1.49, H122 1.88, C82 1.89, C83 1.89"}, "bader_charges_e": {"C82": -2.73, "C83": -2.73, "Si85": 2.65}, "gap_eV": {"r²SCAN+rVV10": 2.79, "HSE06-D3(BJ)": 3.4}, "band_edges_from_the_vacuum_eV": {"r²SCAN+rVV10": {"highest_filled": -6.07, "lowest_empty": -3.28}, "HSE06-D3(BJ)": {"highest_filled": -6.45, "lowest_empty": -3.05}}, "dipole_e_Å": -1.01}, {"state": "the surface after the step", "is": "a minimum", "stiff_vibrations_per_cm": [2179, 2181, 2184, 2191, 2898], "bonded_neighbours_Å": {"C82": "Si94 1.84, Si96 1.85, Si70 1.85", "C83": "Si95 1.84, Si86 1.85, Si71 1.85"}, "bader_charges_e": {"C82": -2.18, "C83": -2.18}, "moments_muB": {"cell": 0.0, "C82": -0.68, "C83": 0.68}, "gap_eV": {"r²SCAN+rVV10": 1.5, "HSE06-D3(BJ)": 2.2}, "band_edges_from_the_vacuum_eV": {"r²SCAN+rVV10": {"highest_filled": -6.02, "lowest_empty": -4.52}, "HSE06-D3(BJ)": {"highest_filled": -6.4, "lowest_empty": -4.2}}, "dipole_e_Å": -0.99}, {"state": "the leaving gas", "is": "a molecule of SiH₂", "stiff_vibrations_per_cm": [2038, 2042], "bonded_neighbours_Å": {"Si85": "H121 1.52, H109 1.52"}, "bader_charges_e": {"Si85": 1.32}, "homo_lumo_gap_eV": {"r²SCAN+rVV10": 2.24, "HSE06-D3(BJ)": 3.01}}]}, "structures": {"about": "Positions in Å of the reacting groups and the atoms that hold them, with the vacuum along +z. The minima and saddles are r²SCAN+rVV10's. The slab is periodic in its plane, so two bonded atoms may be printed a cell apart.", "the surface before the step": "Si70 7.10 3.09 12.83; Si71 7.10 6.13 12.83; C82 7.03 3.07 14.76; C83 7.03 6.16 14.76; Si85 7.36 4.61 15.80; Si86 7.97 7.68 15.30; Si94 5.22 3.01 15.30; Si95 5.22 6.22 15.29; Si96 7.97 1.54 15.30; H109 6.26 4.61 16.80; H121 8.52 4.61 16.71; H122 8.91 4.61 14.74", "the surface after the step": "Si70 7.09 3.07 12.76; Si71 7.09 6.15 12.76; C82 7.00 2.92 14.60; C83 7.00 6.31 14.60; Si86 8.01 7.69 15.30; Si94 5.31 3.09 15.29; Si95 5.31 6.14 15.29; Si96 8.02 1.54 15.30; H122 8.79 4.61 15.04"}, "notes_on_the_results": {"doubts": ["It ends on a hexagonally stacked bilayer, which is one of this polytype's two sorts of terrace."]}, "run_times": ["search for the lowest product with the learned potential PET-MAD and D3(BJ), 2 runs (122 atoms): 238 to 283 s each on 16 vCPUs (AMD EPYC).", "r²SCAN+rVV10 relaxation in VASP, with the learned potential PET-MAD choosing the steps, 3 runs (120 to 122 atoms): 315 to 475 s each on 16 vCPUs (AMD EPYC).", "r²SCAN+rVV10 single point in VASP, after a rough start in RPBE, 14 runs (119 to 122 atoms): 176 to 3,054 s each on 32 vCPUs (AMD EPYC, Intel Xeon).", "r²SCAN+rVV10 relaxation of a molecule in VASP, with the learned potential PET-MAD choosing the steps, 2 runs (2 to 3 atoms): 68 to 75 s each on 8 vCPUs (AMD EPYC).", "r²SCAN+rVV10 single point of a molecule in VASP, after a rough start in RPBE, 2 runs (2 to 3 atoms): 89 to 153 s each on 8 vCPUs (AMD EPYC).", "relaxations with the learned potential PET-MAD and D3(BJ) (122 atoms): 241 s on 8 vCPUs (AMD EPYC).", "search for the step's paths with the learned potential PET-MAD and D3(BJ), 2 runs (122 atoms): 3,025 to 3,848 s each on 16 vCPUs (AMD EPYC).", "starts for a second search with the learned potential PET-MAD and D3(BJ), 2 runs (122 atoms): 139 to 167 s each on 8 vCPUs (AMD EPYC, Intel Xeon).", "searches for saddles and their ends with a learned potential, and not DFT, 2 runs (122 atoms): 51 to 183 s each on one shared H100.", "r²SCAN+rVV10 relaxation in VASP, with the learned potential PET-MAD choosing the steps, 10 runs (119 to 122 atoms): 193 to 588 s each on 32 vCPUs (AMD EPYC, Intel Xeon).", "first guesses at the step's saddles with the learned potential PET-MAD and D3(BJ) (122 atoms): 244 s on 16 vCPUs (AMD EPYC).", "relaxations with a learned potential, and not DFT (119 atoms): 4 s on one shared H100.", "checks of the proposed structures with the learned potential PET-MAD and D3(BJ) (122 atoms): 42 s on 8 vCPUs (AMD EPYC).", "rev-vdW-DF2 single point of a molecule in VASP, after a rough start in RPBE (3 atoms): 79 s on 8 vCPUs (AMD EPYC).", "RPBE single point of a molecule in VASP, after a rough start in RPBE (3 atoms): 43 s on 8 vCPUs (AMD EPYC).", "HSE06-D3(BJ) single point of a molecule in VASP, after a rough start in RPBE (3 atoms): 58 s on 8 vCPUs (AMD EPYC).", "rev-vdW-DF2 single point in VASP, after a rough start in RPBE, 4 runs (119 to 122 atoms): 174 to 307 s each on 16 vCPUs (AMD EPYC, Intel Xeon).", "RPBE single point in VASP, after a rough start in RPBE, 4 runs (119 to 122 atoms): 134 to 246 s each on 16 vCPUs (AMD EPYC).", "HSE06-D3(BJ) single point in VASP, after a rough start in RPBE, 4 runs (119 to 122 atoms): 256 to 530 s each on 32 vCPUs (AMD EPYC).", "r²SCAN+rVV10 force constants by finite differences in VASP, 4 runs (119 to 122 atoms): 4,433 to 8,204 s each on 32 vCPUs (AMD EPYC).", "r²SCAN+rVV10 force constants by finite differences in VASP (3 atoms): 323 s on 8 vCPUs (AMD EPYC).", "r²SCAN+rVV10 search for saddles and their ends in VASP, with the learned potential PET-MAD choosing the steps (122 atoms): 28,074 s on 32 vCPUs (Intel Xeon)."]}